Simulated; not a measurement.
{"formula": "Zr6FeCu", "space_group": "I4/mmm", "property": "Bader charges", "method": {"name": "r²SCAN, with Bader's analysis of an all-electron density by linearised augmented plane waves (LAPW), on the structure that was relaxed by PAW", "program": "The DFT code, after a first analysis in the DFT code", "known_error": "LAPW is used since a first analysis by PAW showed a very flat density between the atoms. There a small change of the density can create, remove or multiply the electrons outside the atoms, and the DFT code warns that even a small error or strain can change an atom's charge by over 1 e. We give no figure for LAPW's own error, and these values are for one functional, one volume and one k-mesh, and for its default basis. A larger basis can still change or remove a faint maximum."}, "notes": ["Sites are numbered by element in the order of the structure's list, and are given only where an element's atoms differ by 0.05 e or more.", "A Bader charge is not an oxidation state: in a salt it's usually smaller, and in an alloy it also counts how the atoms share the space.", "Our own script averages the atoms' charges, and gives any maximum of the density on a bond between two like atoms of a non-metal or metalloid to those atoms.", "Electrons between the atoms, as in an electride, count as an atom's unless the density has a maximum there.", "The remaining notes are on the crystal's structure and ground state.", "r²SCAN puts the magnetic metals Cr, Fe and Co too low in energy beside many of their compounds, so one that has been made can seem unstable, most of all where that element is among its competing phases.", "r²SCAN can give a metal moments that are too large, or that the real one lacks, and can choose the wrong order."], "structure": {"cell": {"a": 4.577, "c": 15.212}, "sites": [["Zr", "4e", 0, 0, 0.2483], ["Zr", "8g", 0, 0.5, 0.1069], ["Fe", "2a", 0, 0, 0], ["Cu", "2b", 0, 0, 0.5]], "relaxed_in": "r²SCAN", "starting_structure": "a calculated one from the Alexandria database"}, "values": {"mean_charges_e": {"Zr": 0.47, "Fe": -1.38, "Cu": -1.27}, "charges_of_unlike_sites_e": {"Zr1": 0.11, "Zr2": 0.65}, "mean_basin_volumes_Å3": {"Zr": 19.9, "Fe": 20.1, "Cu": 19.0}, "electrons_outside_the_atoms_per_formula_unit": 0.18}, "ground_state": {"method": "r²SCAN", "program": "dft", "energy_above_hull_meV_per_atom": 61, "magnetic_order": "antiferromagnetic"}, "notes_on_the_results": {"notes": ["The density has maxima away from the nuclei, whose 0.18 electrons per formula unit belong to no atom.", "Those maxima are faint: on the way to a nearby nucleus the density falls by at most 0.023%. The charges of a formula unit's atoms add up to the electrons outside the atoms, and so depend on them too.", "A run by PAW on the same build, with a cutoff of 700 eV, has 0.17 electrons per formula unit outside the atoms, and the same charges within 0.01 e.", "The LAPW run was spin-polarised, and its cell of 16 atoms ended with an absolute magnetisation of 4.95 μB, for the first analysis's 4.93."]}, "run_times": {"this_property": ["r²SCAN single point with Bader charges (16 atoms, 288 k-points, spin-polarised): 75 s on 16 vCPUs (AMD EPYC).", "r²SCAN all-electron LAPW single point with Bader charges (16 atoms, 288 k-points, spin-polarised): 14 min on 4 vCPUs (Intel Xeon).", "r²SCAN single point with Bader charges (16 atoms, 288 k-points, spin-polarised, 700 eV cutoff): 2.2 min on 4 vCPUs (Intel Xeon).", "Together these used 84 vCPU-minutes."]}}